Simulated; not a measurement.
{"formula": "Sc3Ir4Zn", "space_group": "P4/mmm", "property": "Bader charges", "method": {"name": "r²SCAN, with Bader's analysis of the density", "program": "our DFT code", "known_error": "In our tests on over 100 crystals, our DFT code's and VASP's mean charges of an element differed by 0.01 e in the median, and by about 0.3 e at most, in perchlorates, where our DFT code's match a calculation with all the electrons."}, "notes": ["Sites are numbered by element in the order of the structure's list, and are given only where an element's atoms differ by 0.05 e or more.", "A Bader charge is not an oxidation state: in a salt it's usually smaller, and in an alloy it also counts how the atoms share the space.", "Our own script averages the atoms' charges, and gives any maximum of the density on a bond between two like atoms of a non-metal or metalloid to those atoms.", "Electrons between the atoms, as in an electride, count as an atom's unless the density has a maximum there.", "The values leave out spin–orbit coupling."], "values": {"mean_charges_e": {"Sc": 1.63, "Ir": -1.35, "Zn": 0.53}, "charges_of_unlike_sites_e": {"Ir1": -1.59, "Ir2": -1.12}, "mean_basin_volumes_Å3": {"Sc": 9.3, "Ir": 22.0, "Zn": 10.4}}, "structure": {"cell": {"a": 3.179, "c": 12.484}, "sites": [["Sc", "1a", 0, 0, 0], ["Sc", "2g", 0, 0, 0.261], ["Ir", "2h", 0.5, 0.5, 0.1288], ["Ir", "2h", 0.5, 0.5, 0.3865], ["Zn", "1b", 0, 0, 0.5]], "relaxed_in": "r²SCAN", "starting_structure": "a calculated one from the Alexandria database"}, "ground_state": {"method": "r²SCAN", "program": "our DFT code", "energy_above_hull_meV_per_atom": 3, "magnetic_order": "none"}, "run_times": {"this_property": ["Our DFT code, r²SCAN single point with Bader charges (8 atoms, 676 k-points): 21 s on 4 vCPUs (AMD EPYC)."]}}